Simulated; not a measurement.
{"series": "Ag through openings in monolayer GaS", "what_changes": "the opening", "about": "These values are gathered from the members' own records, and the series may have further members that aren't given here. A pair of members is compared in the methods that have both. The methods disagree on it if two put it in opposite orders, each by more than any stated margin, and it's otherwise too close to tell if one is within that margin. Signs are counted likewise. A percentage is null where the mean size is within the margin. Agreement between methods doesn't show that they're right.", "quantities": [{"quantity": "the barrier for one neutral atom to pass through, from where it lands on the upper face (0 where it falls into the opening; a low one can hide a deep trap, as it leaves out the energy to get away), in eV", "methods_and_checks": ["Plane-wave PAW DFT in our DFT code, on a neutral, free-standing sheet. r²SCAN+rVV10 (in TaS₂ and NbS₂, rev-vdW-DF2) relaxed the minima and paths, which the learned potential PET-MAD-S 1.6 proposed, and the other functionals are single points at its structures. The barriers are unchecked, as we found no measured one for a metal's passage through a known opening. Against related measurements, mostly on supported sheets or bulk crystals, r²SCAN+rVV10 missed two of our marks. Taking a top under the free atom's energy plus 0.3 eV as passable, it gave 4 of 5 reported outcomes (3 of them inferred with DFT's help), but not the only one that was blocked, Au at bilayer silica. For K on graphene it gave a binding 46% (0.46 eV) stronger, and a height just over 7% lower, than those on graphite, against marks of 25% and 7%. It met our marks on 6 bond lengths in graphene's holes (1.2% off on average; 4 are EXAFS fits of N-doped carbon powders) and on adatoms' sites and magnetism (5 of 6 right, but not Co's site). The search can miss a lower path or minimum. A second one, with other random starts and twice the effort, moved 5 of 58 random cases' barriers by over 0.1 eV: one down by 0.4 eV (53%), and four up by 8 to 14%. Another learned potential led DFT to a barrier over 0.1 eV lower in 2 of 27 (by 4 to 5%), and to such a deeper minimum in 1 of 28 (by 7% of its binding). Cells about twice as large moved 10 barriers by 0.05 eV on average (1.5% of their mean, but 45% of the smallest), and their binding energies by up to 7%, though the cases that depend most on the k-mesh weren't among them. In 4 cases VASP, on the same structures, differed by up to 0.02 eV in the barrier (at most 8%) and up to 0.13 eV in the binding energy (29% of that one)."], "members": [{"member": "no defect", "r²SCAN+rVV10": 1.16, "HSE06+rVV10": 1.21, "rev-vdW-DF2": 1.35, "RPBE": 1.66}, {"member": "one S vacancy in the upper face", "r²SCAN+rVV10": 2.27, "HSE06+rVV10": 2.2, "rev-vdW-DF2": 2.01, "RPBE": 2.12}], "agreement": {"margin": 0.1, "all methods": {"on_each_member's_sign": {"agree": 2, "disagree": 0}, "on_each_pair's_order": {"agree": 1, "disagree": 0}}, "HSE06+rVV10 against r²SCAN+rVV10": {"on_each_member's_sign": {"agree": 2, "disagree": 0}, "on_each_pair's_order": {"agree": 1, "disagree": 0}, "mean_difference": -0.01, "mean_absolute_difference_as_percent_of_the_mean_size": 3.5, "mean_absolute_difference_in_changes_between_members_as_percent_of_their_mean_size": 10.8}, "rev-vdW-DF2 against r²SCAN+rVV10": {"on_each_member's_sign": {"agree": 2, "disagree": 0}, "on_each_pair's_order": {"agree": 1, "disagree": 0}, "mean_difference": -0.035, "mean_absolute_difference_as_percent_of_the_mean_size": 13.1, "mean_absolute_difference_in_changes_between_members_as_percent_of_their_mean_size": 40.5}, "RPBE against r²SCAN+rVV10": {"on_each_member's_sign": {"agree": 2, "disagree": 0}, "on_each_pair's_order": {"agree": 1, "disagree": 0}, "mean_difference": 0.175, "mean_absolute_difference_as_percent_of_the_mean_size": 19.0, "mean_absolute_difference_in_changes_between_members_as_percent_of_their_mean_size": 58.6}}}, {"quantity": "the atom's binding energy in the deepest minimum that was found at the opening with the sheet's atoms in their places, from the free atom (positive where it binds), in eV", "methods_and_checks": ["Plane-wave PAW DFT in our DFT code, on a neutral, free-standing sheet. r²SCAN+rVV10 (in TaS₂ and NbS₂, rev-vdW-DF2) relaxed the minima and paths, which the learned potential PET-MAD-S 1.6 proposed, and the other functionals are single points at its structures. The barriers are unchecked, as we found no measured one for a metal's passage through a known opening. Against related measurements, mostly on supported sheets or bulk crystals, r²SCAN+rVV10 missed two of our marks. Taking a top under the free atom's energy plus 0.3 eV as passable, it gave 4 of 5 reported outcomes (3 of them inferred with DFT's help), but not the only one that was blocked, Au at bilayer silica. For K on graphene it gave a binding 46% (0.46 eV) stronger, and a height just over 7% lower, than those on graphite, against marks of 25% and 7%. It met our marks on 6 bond lengths in graphene's holes (1.2% off on average; 4 are EXAFS fits of N-doped carbon powders) and on adatoms' sites and magnetism (5 of 6 right, but not Co's site). The search can miss a lower path or minimum. A second one, with other random starts and twice the effort, moved 5 of 58 random cases' barriers by over 0.1 eV: one down by 0.4 eV (53%), and four up by 8 to 14%. Another learned potential led DFT to a barrier over 0.1 eV lower in 2 of 27 (by 4 to 5%), and to such a deeper minimum in 1 of 28 (by 7% of its binding). Cells about twice as large moved 10 barriers by 0.05 eV on average (1.5% of their mean, but 45% of the smallest), and their binding energies by up to 7%, though the cases that depend most on the k-mesh weren't among them. In 4 cases VASP, on the same structures, differed by up to 0.02 eV in the barrier (at most 8%) and up to 0.13 eV in the binding energy (29% of that one)."], "members": [{"member": "no defect", "r²SCAN+rVV10": 0.53, "HSE06+rVV10": 0.39, "rev-vdW-DF2": 0.47, "RPBE": -0.07}, {"member": "one S vacancy in the upper face", "r²SCAN+rVV10": 2.08, "HSE06+rVV10": 1.8, "rev-vdW-DF2": 1.63, "RPBE": 0.84}], "agreement": {"margin": 0.1, "all methods": {"on_each_member's_sign": {"agree": 1, "disagree": 0, "too_close_to_tell": 1}, "on_each_pair's_order": {"agree": 1, "disagree": 0}}, "HSE06+rVV10 against r²SCAN+rVV10": {"on_each_member's_sign": {"agree": 2, "disagree": 0}, "on_each_pair's_order": {"agree": 1, "disagree": 0}, "mean_difference": -0.21, "mean_absolute_difference_as_percent_of_the_mean_size": 16.1, "mean_absolute_difference_in_changes_between_members_as_percent_of_their_mean_size": 9.0}, "rev-vdW-DF2 against r²SCAN+rVV10": {"on_each_member's_sign": {"agree": 2, "disagree": 0}, "on_each_pair's_order": {"agree": 1, "disagree": 0}, "mean_difference": -0.255, "mean_absolute_difference_as_percent_of_the_mean_size": 19.5, "mean_absolute_difference_in_changes_between_members_as_percent_of_their_mean_size": 25.2}, "RPBE against r²SCAN+rVV10": {"on_each_member's_sign": {"agree": 1, "disagree": 0, "too_close_to_tell": 1}, "on_each_pair's_order": {"agree": 1, "disagree": 0}, "mean_difference": -0.92, "mean_absolute_difference_as_percent_of_the_mean_size": 70.5, "mean_absolute_difference_in_changes_between_members_as_percent_of_their_mean_size": 41.3}}}]}